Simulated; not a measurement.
{"formula": "Ag3Ga5", "space_group": "Pmm2", "property": "optical response and colour of a metal", "method": {"name": "r²SCAN", "program": "dft", "known_error": "In our tests on 21 metals, its reflectance near 633 nm missed the measured one by 4 percentage points in the median, but by 19 to 28 in copper, TiN and AuAl₂, and in an earlier test by 38 in VN."}, "notes": ["The spectrum is that of independent particles, without local fields or spin–orbit coupling. The free electrons' damping isn't calculated, but taken as 0.1 eV. The transitions between bands are smeared by 0.1 eV, and their lifetimes, which would smooth peaks and dips, are left out.", "A reflectance is a flat surface's at normal incidence, and the colour is that of its mirror reflection in daylight. They and ε are means over polarisations. The film is free-standing and has that mean ε, and the sunlight is AM1.5G. The sphere is far smaller than the wavelength, and a value for a range is a mean over photon energy.", "r²SCAN puts the filled d bands of Ag too high, so any transitions from them begin too low, in a true metal by some tenths of an eV.", "The lowest plasmon is taken as the first energy at which ε₁ rises through zero with an ε₂ under 2, or under 5 if that zero is sharp. The strongest peak of energy loss can lie far higher. Over 8 eV ε₁ often grazes zero, so the plasmon can be many eV wide, and another zero could have counted. Its energy hasn't been tested against measurement."], "structure": {"cell": {"a": 2.912, "b": 5.754, "c": 8.262}, "sites": [["Ag", "1a", 0, 0, 0], ["Ag", "2h", 0.5, 0.2482, 0.2558], ["Ga", "1a", 0, 0, 0.5064], ["Ga", "1b", 0, 0.5, 0.0161], ["Ga", "1b", 0, 0.5, 0.5018], ["Ga", "2h", 0.5, 0.255, 0.7589]], "relaxed_in": "r²SCAN", "starting_structure": "a calculated one from the Alexandria database"}, "values": {"unscreened_plasma_energy_of_free_electrons_eV": 7.88, "least_unscreened_plasma_energy_over_polarisations_eV": 6.71, "polarisation_of_plasmon_and_onset": "along b", "lowest_plasmon_eV": 12.9, "interband_onset_eV": null, "reflectance_percent": {"450 nm": 86, "550 nm": 84, "633 nm": 85, "650 nm": 86}, "permittivity_at_633_nm": {"ε1": -35, "ε2": 18}, "interband_ε2": {"0.5 eV": 219, "0.75 eV": 111, "1 eV": 65, "1.25 eV": 49, "1.5 eV": 38, "2 eV": 17, "3 eV": 7.4, "5 eV": 2.6}, "plasmonic_quality_−ε1/ε2_at_633_nm": 1.9, "colour_CIELAB": {"L*": 94, "a*": 1, "b*": -1, "C*": 1}, "sunlight_absorbed_by_an_opaque_piece_percent": 13, "daylight_through_a_10_nm_film_percent": 14, "width_of_hyperbolic_range_eV": 0.0, "absorption_of_a_small_sphere_in_water_um2_per_um3": {"400 to 700 nm": 4.9, "700 to 1350 nm": 1.2}, "mean_interband_ε2_from_800_to_2500_nm": 84}, "ground_state": {"method": "r²SCAN", "program": "dft", "energy_above_hull_meV_per_atom": 97, "magnetic_order": "none"}, "notes_on_the_results": {"notes": ["The free electrons' plasma energy is 7.88 eV (8.3 along a, 8.5 along b and 6.7 along c). The plasmon is given for light polarised along b, where the crystal conducts best. With the transitions between bands, the lowest plasmon lies at 12.90 eV, where that polarisation's ε₁ rises through zero and ε₂, with the free electrons' part, is 0.78.", "For light polarised along b, the ε₂ of the transitions between bands is already over 1 at 0.3 eV, the lowest energy that is looked at, so no onset is given. A clear window, in which it stays under 1 just above the plasmon, is looked for only where the plasmon lies under 5 eV.", "At 633 nm, by axis, ε is −42 + 14i along a, −43 + 15i along b and −21 + 27i along c. Depending on the polarisation, it reflects 91% along a, 91% along b and 74% along c, a contrast of 17 points.", "The absorption of a small sphere of it in water has no strong, clear peak between 0.5 and 5 eV, but rises to 147 μm² per μm³ by 5 eV. The sphere's plasmon needs ε₁ near −3.5 and a small ε₂."]}, "run_times": {"this_property": ["r²SCAN single point with independent-particle optics (8 atoms, 432 k-points, 216-point k-mesh for the optics, 105 bands, k·p interpolation between the k-points): 1.9 min on 4 vCPUs (AMD EPYC)."]}}